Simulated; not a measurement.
{"formula": "CoFe2O4", "space_group": "Fd-3m", "property": "refractive index and optical absorption", "method": {"name": "r²SCAN+U by independent particles, moved to HSE06's gap, without excitons, local fields, phonons or spin–orbit coupling", "program": "dft", "known_error": "We have no test on magnets, and in our tests on 54 other crystals with direct gaps over 1.2 eV, it missed the refractive index measured below the gap by 3% on average."}, "notes": ["In a magnet one shift for all transitions is crude, and those within an ion's own shell, which colour many such crystals, are missing.", "The onsets share the error of HSE06's gap. In our tests on 44 magnetic insulators of 3d metals, HSE06 missed the measured gap, mostly an edge of absorption, by 0.7 eV on average, and was usually too wide.", "The remaining notes are on the crystal's structure and ground state.", "In our tests on oxides, the gap in r²SCAN with a U missed measured ones by 0.5 eV on average, and was about as often too wide as too narrow.", "r²SCAN+U can choose the wrong magnetic order, or give one to a crystal that really has none."], "caution": "Some of these results are doubtful; see the notes after them.", "values": {"refractive_index_at_long_wavelengths": 2.23, "electronic_permittivity": 4.96, "refractive_index_at_589_nm": 2.36, "abbe_number": null, "onset_of_direct_absorption_at_1_per_μm_eV": 2.8, "onset_above_band_gap_eV": 1.1, "onset_of_direct_absorption_at_10_per_μm_eV": 3.26, "direct_absorption_at_589_nm_per_μm": 0, "efficiency_of_an_ideal_solar_cell_0.5_μm_thick_by_direct_absorption_percent": 5.5}, "measured": ["Measured: refractive index 2.48 (at 589 nm)."], "structure": {"origin_choice": 2, "cell": {"a": 8.453}, "sites": [["Co", "8a", 0.125, 0.125, 0.125], ["Fe", "16d", 0.5, 0.5, 0.5], ["O", "32e", 0.2598, 0.2598, 0.2598]], "relaxed_in": "r²SCAN+U (U = 2.3 eV on Co and 2.5 eV on Fe)", "starting_structure": "a calculated one from the Materials Project"}, "ground_state": {"method": "r²SCAN+U", "program": "dft", "energy_above_hull_meV_per_atom": 11, "magnetic_order": "ferrimagnetic"}, "notes_on_the_results": {"notes": ["Every transition is moved up by 0.65 eV, which makes the least direct gap 2.43 eV, as in HSE06. The band gap in HSE06 is 1.70 eV, and without a phonon or the flip of a spin nothing is absorbed between the two.", "The transition across r²SCAN+U's least direct gap, at Γ, is weak: its Kane energy 2|p|²/m is 0.11 eV, as a mean over polarisations. Several states lie at each end, and the Kane energy is summed over those at one end. The first transition at that point whose mean Kane energy is 1 eV or more lies 0.74 eV higher.", "Direct absorption that is under 1 per μm, but can still matter in a thick piece, begins at the least direct gap of 2.43 eV.", "Up to 9 eV, the mean ε₂, smoothed, has peaks of 6.9 at 5.2 eV and 6.2 at 6.0 eV.", "The index rises by 0.1373 from 656 to 486 nm, for an Abbe number of 9.9, which doesn't count, since the crystal absorbs at or near those wavelengths.", "Sunlight (AM1.5G) offers 22.5 mA/cm² above the band gap of 1.70 eV, of which a film 500 nm thick on a mirror, with no reflection at its front, absorbs 4.4. With only the radiative loss of a perfect absorber with that gap, a film's efficiency would be 5.5%.", "The remaining notes are on the crystal's structure and ground state.", "The crystal lies 11 meV per atom above another structure of this formula, one from the Materials Project in space group Imma."]}, "run_times": {"this_property": ["HSE06 single point (14 atoms, 4×4×4 k-mesh, spin-polarised): 32 s on 16 vCPUs (AMD EPYC).", "r²SCAN+U single point with independent-particle optics, 2 runs (14 atoms, 7×7×7 k-mesh, spin-polarised): 33 s (1 k-point for the optics, 50 empty bands) and 6.7 min (67 empty bands) on 4 vCPUs (AMD EPYC).", "Together these used 37 vCPU-minutes."]}}